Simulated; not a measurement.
{"formula": "SrAlF6", "space_group": "Fm-3m", "property": "band gap", "method": {"name": "HSE06, without phonons or spin–orbit coupling", "program": "The DFT code, with its own PAW data", "known_error": "We have no test on such magnets, and in our tests on 44 magnetic insulators of 3d metals HSE06 missed the measured gap by 0.7 eV on average."}, "notes": ["The remaining notes are on the crystal's structure and ground state.", "r²SCAN can give a metal moments that are too large, or that the real one lacks, and can choose the wrong order."], "caution": "The crystal's structure or ground state is in some doubt; see the notes after the results.", "structure": {"cell": {"a": 8.408}, "sites": [["Sr", "4a", 0, 0, 0], ["Al", "4b", 0.5, 0.5, 0.5], ["F", "24e", 0.2869, 0, 0]], "relaxed_in": "r²SCAN", "starting_structure": "a calculated one from the Alexandria database"}, "values": {"band_gap_eV": 0.88, "gap_type": null, "least_direct_gap_eV": null, "sizes_of_the_largest_moments_within_atomic_spheres_μB": {"F": 0.17}}, "ground_state": {"method": "r²SCAN", "program": "dft", "energy_above_hull_meV_per_atom": 168, "band_gap_eV": 0.0, "magnetic_order": "ferromagnetic", "kind_of_order_is_decided_in_this_method": false}, "notes_on_the_results": {"notes": ["By itself the majority spin has a gap of 9.63 eV, and the minority spin one of 0.88.", "The band edges were sought over the whole zone, but the least direct gap wasn't.", "HSE06's state is the lowest that the DFT code found in a search among other orbitals, spin states and valences, in the ground state's cell and magnetic order.", "It lies 34 meV per atom below the state that HSE06 reaches without a search, which has no gap.", "Its electrons have less symmetry than the structure, which wasn't relaxed in that state.", "A distortion would probably widen the gap.", "The search can miss a lower state, and doesn't try orders of the charges or orbitals that need a larger cell.", "The gap is from a k-mesh of 125 points, and changes by under 1% on one of 343.", "The structure was relaxed as a metal's, since r²SCAN leaves it no gap.", "The remaining notes are on the crystal's structure and ground state.", "The magnetic order is undecided, since the lowest states are too close to rank with confidence.", "The crystal's carriers and moments are those of holes in its anions' p bands. A functional without exact exchange spreads such holes too far, and so can a hybrid on the same symmetric structure. A real crystal would probably trap them, on single anions or in bonds between two, and not be a magnetic metal."]}, "run_times": {"this_property": ["HSE06 single point (8 atoms, 5×5×5 k-mesh, spin-polarised): 23 s on 16 vCPUs (Intel Xeon).", "HSE06 search for a lower state of the electrons (8 atoms, 5×5×5 k-mesh, spin-polarised): 9.5 min on 16 vCPUs (Intel Xeon).", "HSE06 single point with a search for the band edges (8 atoms, 5×5×5 k-mesh, spin-polarised): 34 s on 16 vCPUs (Intel Xeon).", "HSE06 single point with a search for the band edges, on a denser k-mesh (8 atoms, 7×7×7 k-mesh, spin-polarised): 80 s on 16 vCPUs (Intel Xeon).", "Together these used 3.1 vCPU-hours."]}}